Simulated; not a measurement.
{"formula": "Mg3NiO4", "space_group": "Pm-3m", "property": "effective masses", "method": {"name": "r²SCAN+U without spin–orbit coupling or phonons, as the bare bands' conductivity masses, averaged over each edge's carriers at 300 K", "program": "The DFT code and BoltzTraP2 26.3.1", "known_error": "We have no test on magnets, whose masses depend strongly on the functional and the U."}, "notes": ["The distance to the next band is the least at one k-point, among the states within 0.1 eV of the edge.", "The moments are held in their order, which a real crystal may have lost at 300 K. Another order, even of nearly the same energy, can halve or double a heavy mass.", "These masses can depend strongly on the U, and with the same U two codes differed by a quarter in one of our tests. Real carriers in such a crystal may hop as small polarons, which are left out.", "The remaining notes are on the crystal's structure and ground state.", "In our tests on oxides of divalent Mn or Ni, the gap in r²SCAN with a U was mostly too narrow, by up to 1.8 eV.", "r²SCAN+U can choose the wrong magnetic order, or give one to a crystal that really has none."], "structure": {"cell": {"a": 4.201}, "sites": [["Mg", "3c", 0, 0.5, 0.5], ["Ni", "1a", 0, 0, 0], ["O", "1b", 0.5, 0.5, 0.5], ["O", "3d", 0.5, 0, 0]], "relaxed_in": "r²SCAN+U (U = 2.4 eV on Ni)", "starting_structure": "a calculated one from the Materials Project"}, "values": {"electron_mass_mₑ": 1.6, "electron_density_of_states_mass_mₑ": 3.3, "effective_density_of_conduction_states_at_300_K_per_cm3": 1.5e+20, "distance_to_the_next_conduction_band_of_its_spin_eV": 0.63, "hole_mass_mₑ": 1.6, "hole_density_of_states_mass_mₑ": 12, "effective_density_of_valence_states_at_300_K_per_cm3": 1.1e+21, "distance_to_the_next_valence_band_of_its_spin_eV": 0.0}, "ground_state": {"method": "r²SCAN+U", "program": "dft", "energy_above_hull_meV_per_atom": 0, "magnetic_order": "antiferromagnetic"}, "notes_on_the_results": {"notes": ["Two bands of one spin meet at the valence top.", "The magnetic cell is twice as large as the crystal's primitive cell. That folds the bands, so the next band can be the same one, brought from another wavevector."]}, "run_times": {"this_property": ["r²SCAN+U single point with band energies, 2 runs (16 atoms, 7×7×7 k-mesh, spin-polarised): 13 s (bands at 20 k-points) and 25 s (bands at 1 k-point) on 4 vCPUs.", "r²SCAN+U single point with band energies, 5 runs (16 atoms, 7×7×7 k-mesh, spin-polarised): from 9 s (bands at 125 k-points) to 43 s (bands at 320 k-points) on 16 vCPUs, summing to 2.3 min.", "BoltzTraP2, band interpolation and Boltzmann transport (16 atoms, 14 bands, 480 irreducible k-points): 24 s on 4 vCPUs (AMD EPYC).", "Together these used 40 vCPU-minutes."]}}